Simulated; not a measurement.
{"material": "amorphous SiO₂/largely crystalline HfO₂ with an oxide layer of 75% Ti and 25% Mo", "family": "dipole layers between amorphous silica and largely crystalline hafnia", "design": {"dopant": "Ti", "codopant": "Mo", "share": 25}, "added_cations_1e14_per_cm2": {"Mo": 1.81, "Ti": 5.44}, "method": "Learned potentials made this structure. NEP89 quenched the two films, and PET-MAD relaxed them, and then, with every mass set to 25 u, melted the middle of the stack at 5000 K, held it at 3200 K for 4.5 ps, cooled it to 1400 K in 9 ps and then to 100 K, and relaxed it. r²SCAN at 500 eV (PAW, Γ point, dipole correction) then relaxed it for up to 12 steps, towards 0.12 eV/Å. Atoms tagged 0 stayed where the potentials put them, and those tagged 2 moved as one body. The undoped stacks' and crystalline oxides' values were calculated beforehand in the DFT code, with the same PAW files. A threshold shift is the vacuum step of a blank, which is the same stack with a layer of HfO₂, less this stack's.", "check_against_measurements": "This method missed its check: for six elements, differences between mean shifts were 0.32 V off, where 0.25 was allowed and predicting no change gives 0.44. That supports a large change's direction, and not its size. The other quantities are unchecked. No measured shift was compared for Mo. Measured with Ti alone, in other stacks: about +0.25 V for 1 nm of its oxide (Maeng et al., Applied Physics Letters 96, 082905, 2010).", "limits": "There is no silicon channel, gate metal or fixed charge, and the layer was put at the interface by hand. The potentials have no explicit long-range electrostatics. PET-MAD's energies favour large dipoles more than r²SCAN's do, so it probably exaggerates differences between layers. The slab's free faces can set its gap. The melt's height is fixed by an assumed volume for each oxide, which the added thickness mostly repeats.", "note": "This is one small glass. Its step scatters from glass to glass by 0.6 to 1.2 V, depending on the layer, so only the mean of many is a prediction. A state's shares are as the DFT code divides it among the atoms, and another division would give other shares.", "zero_of_the_shifts": "The blank only adds HfO₂ to HfO₂, which should shift nothing, yet its vacuum step lies 0.26 ± 0.05 V from that of the stack with no layer, for an unknown cause. So the zero of these shifts is unsure by about that much, and those from the blank were mostly more negative than the measured ones. This layer's mean shift is negative from the blank and positive from the stack with no layer, so the calculation doesn't show which way it moves a threshold.", "threshold_shift_of_all_cells_V": {"mean": -0.128, "standard_error": 0.061, "cells": 125, "mean_from_the_stack_with_no_layer": 0.131}, "r2SCAN": {"vacuum_step_hafnia_less_silica_eV": -1.907, "slab_gap_eV": 2.565, "highest_filled_state_shares": {"Si": 0.03, "O": 0.95, "Hf": 0.01, "Ti": 0.01, "Mo": 0.0}, "lowest_empty_state_shares": {"Si": 0.0, "O": 0.34, "Hf": 0.03, "Ti": 0.23, "Mo": 0.4}, "threshold_shift_V": 1.055, "largest_force_left_eV_per_angstrom": 0.108, "dopants": {"Mo": {"effective_coordination_number": 3.88, "oxygen_bond_angstrom": 1.765, "share_of_its_oxygens_on_Si": 0.12, "share_of_its_oxygens_on_Hf": 0.38}, "Ti": {"effective_coordination_number": 4.17, "oxygen_bond_angstrom": 1.87, "share_of_its_oxygens_on_Si": 0.27, "share_of_its_oxygens_on_Hf": 0.41}}, "Si_O_Si_bridges": 44, "oxygens_on_one_Si": 8, "O_O_bonds": 0}, "structure_from_the_learned_potentials": {"cell_angstrom": [10.5, 10.5, 30.0], "elements": "Si O Si O O O O O O Si O O O O Si Si O Si O Si O O O O Si O Si Si O O Si O O Si Si Si O O O Si O Si O O O Si Si Si Si O O O O O O O O O O O Si Si O O Si O O Si O O O O O O O Hf Hf O O Hf O O O Hf O O Hf O Hf O O Hf O Hf O O Hf Hf O O Hf O O Hf O O O O Hf Hf Hf O O O O O Hf O Hf O O O O O O O O Hf Hf O O O Hf Hf Hf O O O O O O Hf Hf O O O Ti Ti O O O Ti Ti O O O O Ti O O O Mo O O O Ti O O O Mo", "tags": "00010100001101010001111001111001111101100101001000011001000111011110001111212111112121212121211111221211212122221112212222211211122122121222122211111111111111111111111111", "positions_angstrom": [[9.522, 5.212, 6.717], [1.116, 10.161, 7.927], [8.882, 2.516, 6.71], [2.123, 9.104, 11.628], [2.77, 6.05, 5.884], [8.139, 3.009, 12.641], [8.828, 3.955, 5.933], [6.67, 3.954, 9.283], [2.35, 8.626, 6.002], [1.227, 9.735, 6.338], [0.461, 7.478, 12.97], [9.067, 5.514, 12.814], [7.623, 1.512, 6.443], [4.259, 8.457, 10.213], [9.323, 7.994, 6.657], [3.34, 4.473, 9.445], [2.025, 3.406, 5.622], [4.542, 7.228, 9.167], [2.175, 1.933, 7.673], [3.444, 9.72, 10.879], [8.26, 0.964, 10.998], [0.89, 1.83, 9.959], [2.548, 2.524, 12.041], [5.944, 7.46, 8.349], [6.15, 8.318, 6.969], [8.089, 8.074, 17.157], [9.905, 6.544, 13.768], [9.865, 7.814, 9.782], [2.896, 0.246, 9.718], [8.635, 5.38, 8.084], [1.447, 2.0, 6.215], [7.012, 9.178, 10.463], [6.038, 2.296, 11.191], [7.291, 7.745, 11.206], [9.191, 4.088, 12.046], [1.336, 2.994, 11.025], [1.71, 0.561, 5.495], [4.194, 3.139, 9.706], [5.997, 6.817, 11.528], [3.375, 7.465, 6.453], [9.518, 6.581, 5.874], [7.287, 1.748, 12.056], [7.717, 8.217, 6.549], [4.244, 5.768, 9.795], [3.365, 7.484, 8.078], [2.111, 4.739, 6.598], [1.587, 7.587, 11.799], [8.258, 4.146, 9.06], [6.875, 0.624, 7.609], [3.033, 4.495, 7.894], [9.944, 7.774, 8.163], [4.719, 8.395, 13.35], [0.184, 3.44, 12.063], [5.924, 9.937, 7.061], [8.842, 2.826, 8.308], [9.667, 9.379, 10.222], [4.935, 7.755, 5.997], [0.576, 4.932, 7.096], [10.242, 9.147, 5.968], [0.737, 7.219, 10.427], [8.253, 10.156, 10.053], [5.729, 2.703, 9.675], [5.98, 1.523, 8.601], [8.507, 7.073, 10.339], [7.463, 8.069, 14.176], [8.944, 4.329, 10.478], [7.898, 8.188, 12.633], [1.67, 0.915, 8.825], [10.326, 1.927, 6.338], [8.086, 10.448, 8.454], [1.954, 4.298, 10.269], [6.515, 6.764, 14.552], [2.989, 1.233, 18.621], [2.516, 3.997, 14.58], [1.475, 4.626, 24.501], [6.761, 9.079, 18.413], [8.48, 6.072, 22.971], [3.997, 10.014, 15.529], [7.068, 3.093, 17.186], [6.734, 6.726, 20.348], [7.059, 5.711, 18.637], [0.13, 3.859, 19.35], [6.723, 2.236, 22.495], [10.015, 2.239, 20.331], [1.468, 2.183, 24.438], [3.014, 6.97, 18.425], [3.224, 3.479, 24.077], [1.427, 6.536, 20.655], [6.725, 3.486, 24.081], [9.603, 2.897, 16.931], [4.978, 9.877, 24.497], [3.347, 2.262, 20.316], [10.222, 7.478, 22.48], [1.558, 10.272, 19.163], [4.425, 2.268, 16.698], [8.394, 5.314, 16.428], [3.518, 7.534, 20.292], [6.783, 1.744, 20.196], [6.728, 10.206, 22.684], [8.481, 9.884, 24.495], [9.959, 7.408, 20.219], [3.228, 4.95, 22.685], [1.465, 1.288, 20.77], [1.582, 5.269, 18.948], [10.224, 10.205, 22.674], [2.816, 4.071, 19.874], [3.223, 2.229, 22.49], [8.029, 8.307, 19.827], [4.978, 0.82, 22.975], [10.228, 8.732, 24.063], [1.476, 0.817, 22.963], [10.217, 2.232, 22.484], [1.084, 7.5, 16.335], [0.24, 5.529, 14.694], [8.581, 6.06, 20.909], [8.476, 2.19, 24.447], [4.978, 6.068, 22.974], [5.412, 8.302, 19.756], [3.229, 8.731, 24.068], [6.738, 7.484, 22.489], [3.231, 7.477, 22.485], [3.23, 10.202, 22.677], [4.972, 4.629, 24.505], [8.517, 0.924, 20.878], [2.478, 9.184, 20.424], [1.477, 7.436, 24.433], [4.958, 1.127, 20.893], [8.874, 4.468, 18.145], [6.846, 6.431, 16.552], [8.488, 7.44, 24.446], [6.727, 4.956, 22.692], [6.692, 9.371, 14.697], [8.476, 0.824, 22.969], [1.477, 6.063, 22.967], [3.497, 8.082, 16.62], [4.971, 2.186, 24.451], [10.074, 6.192, 18.613], [4.983, 7.436, 24.444], [8.477, 4.634, 24.502], [10.227, 4.95, 22.681], [4.9, 6.081, 20.898], [6.733, 8.734, 24.073], [10.223, 3.48, 24.073], [1.479, 9.877, 24.488], [5.441, 8.047, 17.141], [6.708, 0.499, 18.662], [1.784, 5.74, 15.565], [10.03, 8.35, 16.936], [0.08, 8.794, 18.781], [1.603, 1.456, 16.133], [10.458, 1.078, 18.686], [3.166, 0.767, 16.64], [5.214, 10.282, 13.712], [4.301, 1.788, 14.106], [4.355, 10.448, 12.031], [8.197, 3.154, 19.675], [3.351, 6.708, 15.193], [10.392, 1.361, 16.85], [5.192, 5.067, 16.782], [4.653, 4.55, 13.034], [2.474, 9.653, 17.466], [3.559, 3.226, 13.424], [5.273, 3.11, 19.302], [6.652, 0.843, 13.204], [2.894, 6.663, 12.177], [4.644, 6.755, 12.87], [9.0, 7.573, 14.736], [9.937, 10.052, 16.414], [1.811, 4.794, 17.053], [5.442, 3.461, 17.506]]}, "structure_after_r2SCAN": {"cell_angstrom": [10.5, 10.5, 30.0], "elements": "Si O Si O O O O O O Si O O O O Si Si O Si O Si O O O O Si O Si Si O O Si O O Si Si Si O O O Si O Si O O O Si Si Si Si O O O O O O O O O O O Si Si O O Si O O Si O O O O O O O Hf Hf O O Hf O O O Hf O O Hf O Hf O O Hf O Hf O O Hf Hf O O Hf O O Hf O O O O Hf Hf Hf O O O O O Hf O Hf O O O O O O O O Hf Hf O O O Hf Hf Hf O O O O O O Hf Hf O O O Ti Ti O O O Ti Ti O O O O Ti O O O Mo O O O Ti O O O Mo", "tags": "00010100001101010001111001111001111101100101001000011001000111011110001111212111112121212121211111221211212122221112212222211211122122121222122211111111111111111111111111", "positions_angstrom": [[9.522, 5.212, 6.717], [1.116, 10.161, 7.927], [8.882, 2.516, 6.71], [2.153, 9.078, 11.634], [2.77, 6.05, 5.884], [8.164, 2.912, 12.646], [8.828, 3.955, 5.933], [6.67, 3.954, 9.283], [2.35, 8.626, 6.002], [1.227, 9.735, 6.338], [0.546, 7.37, 12.893], [9.122, 5.406, 12.79], [7.623, 1.512, 6.443], [4.285, 8.444, 10.221], [9.323, 7.994, 6.657], [3.35, 4.459, 9.441], [2.025, 3.406, 5.622], [4.542, 7.228, 9.167], [2.175, 1.933, 7.673], [3.468, 9.707, 10.886], [8.308, 0.951, 10.935], [0.877, 1.81, 9.945], [2.615, 2.389, 11.966], [5.944, 7.46, 8.349], [6.15, 8.318, 6.969], [8.348, 7.627, 17.117], [10.062, 6.372, 13.692], [9.944, 7.801, 9.766], [2.904, 0.239, 9.734], [8.635, 5.38, 8.084], [1.447, 2.0, 6.215], [7.107, 9.113, 10.494], [6.054, 2.233, 11.203], [7.406, 7.661, 11.187], [9.222, 3.976, 12.035], [1.374, 2.935, 11.022], [1.71, 0.561, 5.495], [4.219, 3.139, 9.717], [6.114, 6.704, 11.403], [3.375, 7.465, 6.453], [9.518, 6.581, 5.874], [7.33, 1.654, 12.028], [7.717, 8.217, 6.549], [4.239, 5.766, 9.795], [3.365, 7.484, 8.078], [2.111, 4.739, 6.598], [1.658, 7.548, 11.732], [8.258, 4.146, 9.06], [6.875, 0.624, 7.609], [3.033, 4.495, 7.894], [9.944, 7.774, 8.163], [4.95, 8.187, 13.282], [0.219, 3.341, 12.064], [5.924, 9.937, 7.061], [8.842, 2.826, 8.308], [9.733, 9.363, 10.212], [4.935, 7.755, 5.997], [0.576, 4.932, 7.096], [10.242, 9.147, 5.968], [0.84, 7.208, 10.346], [8.307, 10.119, 10.032], [5.75, 2.69, 9.687], [5.98, 1.523, 8.601], [8.632, 7.012, 10.336], [7.646, 7.875, 14.188], [8.958, 4.254, 10.479], [8.01, 8.024, 12.634], [1.67, 0.915, 8.825], [10.326, 1.927, 6.338], [8.086, 10.448, 8.454], [1.981, 4.26, 10.294], [6.777, 6.533, 14.559], [3.357, 0.71, 18.529], [2.695, 3.772, 14.45], [1.837, 4.079, 24.366], [7.046, 8.63, 18.359], [8.842, 5.524, 22.836], [4.28, 9.743, 15.403], [7.354, 2.672, 17.08], [7.071, 6.227, 20.238], [7.358, 5.184, 18.543], [0.456, 3.388, 19.236], [7.085, 1.688, 22.36], [10.364, 1.752, 20.196], [1.83, 1.635, 24.304], [3.332, 6.519, 18.28], [3.585, 2.931, 23.943], [1.781, 5.991, 20.53], [7.087, 2.938, 23.947], [9.885, 2.474, 16.81], [5.34, 9.329, 24.363], [3.717, 1.754, 20.194], [10.584, 6.931, 22.346], [1.87, 9.777, 19.031], [4.722, 1.898, 16.657], [8.704, 4.915, 16.324], [3.836, 7.023, 20.173], [7.142, 1.277, 20.098], [7.09, 9.658, 22.55], [8.842, 9.336, 24.361], [10.285, 6.92, 20.086], [3.59, 4.402, 22.551], [1.817, 0.773, 20.639], [1.899, 4.767, 18.808], [10.586, 9.657, 22.539], [3.18, 3.538, 19.626], [3.584, 1.681, 22.355], [8.345, 7.813, 19.74], [5.34, 0.272, 22.841], [10.59, 8.185, 23.929], [1.837, 0.269, 22.828], [10.578, 1.685, 22.349], [1.287, 7.134, 16.235], [0.452, 5.304, 14.495], [8.923, 5.554, 20.78], [8.838, 1.643, 24.312], [5.34, 5.52, 22.84], [5.716, 7.812, 19.682], [3.591, 8.183, 23.933], [7.1, 6.936, 22.354], [3.593, 6.929, 22.35], [3.592, 9.654, 22.542], [5.334, 4.081, 24.371], [8.88, 0.426, 20.748], [2.748, 8.646, 20.292], [1.839, 6.888, 24.299], [5.316, 0.596, 20.764], [9.184, 4.021, 18.028], [7.134, 5.998, 16.464], [8.849, 6.892, 24.311], [7.089, 4.408, 22.557], [6.894, 9.18, 14.714], [8.838, 0.276, 22.834], [1.839, 5.515, 22.832], [3.802, 7.682, 16.538], [5.332, 1.638, 24.317], [10.39, 5.724, 18.509], [5.345, 6.889, 24.309], [8.839, 4.086, 24.368], [10.588, 4.402, 22.547], [5.238, 5.565, 20.769], [7.095, 8.186, 23.939], [10.585, 2.932, 23.939], [1.84, 9.329, 24.354], [5.719, 7.657, 17.065], [7.066, 0.041, 18.571], [1.968, 5.442, 15.433], [10.254, 7.973, 16.81], [0.349, 8.355, 18.668], [1.897, 1.102, 16.028], [10.821, 0.633, 18.541], [3.454, 0.416, 16.556], [5.387, 10.045, 13.677], [4.547, 1.722, 14.014], [4.406, 10.341, 12.064], [8.552, 2.663, 19.554], [3.56, 6.403, 15.066], [10.692, 0.952, 16.709], [5.478, 4.67, 16.706], [4.764, 4.469, 12.861], [2.734, 9.24, 17.296], [3.744, 3.071, 13.268], [5.633, 2.647, 19.264], [6.79, 0.635, 13.127], [2.96, 6.617, 12.082], [4.722, 6.586, 12.677], [9.212, 7.38, 14.715], [10.172, 9.677, 16.3], [1.96, 4.429, 16.882], [5.755, 3.076, 17.467]]}, "run_times": ["melt and quench of 2 cells with the learned potential PET-MAD, 64 runs (170 atoms): 2,052 to 5,872 s each on 4 vCPUs (AMD EPYC, Intel Xeon).", "r²SCAN relaxation, 127 runs (170 atoms): 117 to 719 s each on 16 vCPUs (AMD EPYC, Intel Xeon).", "HSE06 single point, 4 runs (170 atoms): 478 to 1,026 s each on 16 vCPUs (AMD EPYC, Intel Xeon)."]}